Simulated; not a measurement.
{"material": "TiNBr on GaTe", "family": "stacked monolayers of unlike semiconductors", "design": {"first": "GaTe", "second": "TiNBr"}, "what": "The band offsets of one monolayer on another. The barrier for an electron is the second sheet's conduction edge less the first's, and for a hole the first's valence edge less the second's. Where a sheet's two faces are of different elements, the one named last faces the other sheet. A polar sheet's free structure may be given either way up. No sheet's stability was tested. Structures are Cartesian, in Å.", "method": "Each free sheet is relaxed in r²SCAN+rVV10 within its structure type, after a rough relaxation in PBEsol. Its band edges against the vacuum are HSE06's, with r²SCAN's shift by spin–orbit coupling. A slightly strained common cell, relaxed in r²SCAN+rVV10, adds the dipole that joining makes. It stands for a twisted or incommensurate stack, on which the spacing and binding depend. The sheets' mixing of states and screening of each other are left out, as are excitons, and an alloy is one ordered cell. All is in VASP, without spin polarisation.", "check_against_measurements": {"summary": "No barrier for electrons was scored against a measurement in this family. Five between dichalcogenides of Mo, W or Pt were missed by 0.07 eV on average (Baranowski 2017, Li 2021, Catanzaro 2023, Zhao 2024, Zhang 2025). The one that was found for another sheet, from MoS₂ into BN, is converted from two measurements for holes that disagree (Xing 2020, Huberich 2026), and the calculation is 1.3 eV under their mean. The barrier for holes failed its check, mostly through doubtful measurements that it missed by up to 2.8 eV, as from WSe₂ into SnS₂ (Zribi 2019). It was 0.4 to 0.5 eV too small into BN from three dichalcogenides (Ulstrup 2019, Sushko 2020, Magorrian 2022), and 0.4 too large from MoSe₂ into PbI₂ (Xiao 2020). From WS₂ into GaS it is 0.97 eV, against 0.58 for stoichiometric GaS and 0.92 for a sulphur-poor film (Lu 2021). The least change below is a guess from those misses. No binding energy was checked.", "properties": {"barrier for electrons": {"bar": "unchecked", "least_change_taken_as_resolved": "0.6 eV"}}, "failed": {"barrier for holes": "an error in a change of 1.12 eV, against a bar of 0.35 and 1.07 for predicting no change, mostly through three doubtful measurements among nine"}}, "caution": "Some of these results are doubtful; see the notes after them.", "first": {"name": "GaTe", "formula": "GaTe", "structure_type": "like GaSe, with pairs of bonded cations", "edges_against_the_facing_vacuum_eV": {"r2SCAN": {"valence": -5.518, "conduction": -3.681}, "HSE06": {"valence": -5.756, "conduction": -3.521}, "HSE06_with_spin_orbit_shift": {"valence": -5.625, "conduction": -3.519}}, "edges_in_this_cell's_zone": ["0.13 Å⁻¹ from Γ", "M"], "gap_eV": 2.105, "least_direct_gap_eV": 2.52, "vacuum_rise_from_far_to_facing_side_eV": -0.0, "before_relaxing": {"symbols": ["Te", "Ga", "Ga", "Te"], "cell": [[4.004, 0.0, 0.0], [-2.002, 3.467566, 0.0], [0.0, 0.0, 18.819911]], "positions": [[0.0, 2.31171, 7.0], [0.0, 0.0, 8.189956], [0.0, 0.0, 10.629956], [0.0, 2.31171, 11.819911]]}, "relaxed": {"symbols": ["Te", "Ga", "Ga", "Te"], "cell": [[4.06497, 0.0, 0.0], [-2.032485, 3.520367, 0.0], [0.0, 0.0, 18.949462]], "positions": [[-0.0, 2.346911, 7.0], [-0.0, 0.0, 8.26209], [-0.0, 0.0, 10.687373], [-0.0, 2.346911, 11.949462]]}}, "second": {"name": "TiNBr", "formula": "TiNBr", "structure_type": "rectangular, like FeOCl", "edges_against_the_facing_vacuum_eV": {"r2SCAN": {"valence": -6.545, "conduction": -5.611}, "HSE06": {"valence": -6.939, "conduction": -5.342}, "HSE06_with_spin_orbit_shift": {"valence": -6.931, "conduction": -5.334}}, "edges_in_this_cell's_zone": ["Γ", "Γ"], "gap_eV": 1.597, "least_direct_gap_eV": 1.597, "vacuum_rise_from_far_to_facing_side_eV": -0.0, "before_relaxing": {"symbols": ["Ti", "Ti", "N", "Br", "N", "Br"], "cell": [[3.349, 0.0, 0.0], [0.0, 3.927, 0.0], [0.0, 0.0, 19.49912]], "positions": [[0.0, 0.0, 10.41612], [1.6745, 1.9635, 9.083], [0.0, 1.9635, 10.16616], [1.6745, 0.0, 12.49912], [1.6745, 0.0, 9.33296], [0.0, 1.9635, 7.0]]}, "relaxed": {"symbols": ["Ti", "Ti", "N", "Br", "N", "Br"], "cell": [[3.354744, 0.0, 0.0], [0.0, 3.920715, 0.0], [0.0, 0.0, 19.479949]], "positions": [[0.0, 0.0, 10.496397], [1.677372, 1.960358, 8.983553], [0.0, 1.960358, 10.085304], [1.677372, 0.0, 12.479949], [1.677372, 0.0, 9.394645], [0.0, 1.960358, 7.0]]}}, "alignment": "type II, with electrons in TiNBr and holes in GaTe, 0.49 eV apart", "barriers_from_first_into_second_eV": {"electron": -1.614, "hole": 1.106}, "stack": {"principal_strains": [[0.0283, -0.021], [0.0224, -0.0261]], "spacing_A": 3.71, "rigid_binding_meV_per_A2": 10.98, "rise_of_second_sheet_by_the_dipole_eV": 0.201, "before_relaxing": {"symbols": ["Te", "Ga", "Ga", "Te", "Te", "Ga", "Ga", "Te", "Te", "Ga", "Ga", "Te", "Te", "Ga", "Ga", "Te", "Te", "Ga", "Ga", "Te", "Te", "Ga", "Ga", "Te", "Te", "Ga", "Ga", "Te", "Te", "Ga", "Ga", "Te", "Te", "Ga", "Ga", "Te", "Te", "Ga", "Ga", "Te", "Ti", "Ti", "N", "Br", "N", "Br", "Ti", "Ti", "N", "Br", "N", "Br", "Ti", "Ti", "N", "Br", "N", "Br", "Ti", "Ti", "N", "Br", "N", "Br", "Ti", "Ti", "N", "Br", "N", "Br", "Ti", "Ti", "N", "Br", "N", "Br", "Ti", "Ti", "N", "Br", "N", "Br", "Ti", "Ti", "N", "Br", "N", "Br", "Ti", "Ti", "N", "Br", "N", "Br", "Ti", "Ti", "N", "Br", "N", "Br", "Ti", "Ti", "N", "Br", "N", "Br"], "cell": [[8.331814, 0.0, 0.0], [-2.523551, 17.290875, 0.0], [0.0, 0.0, 27.894411]], "positions": [[4.107161, 2.30545, 7.0], [6.160741, 3.458175, 8.26209], [6.160741, 3.458175, 10.687373], [4.107161, 2.30545, 11.949462], [-0.411224, 16.13815, 7.0], [4.165907, 0.0, 8.26209], [4.165907, 0.0, 10.687373], [-0.411224, 16.13815, 11.949462], [3.930922, 9.2218, 7.0], [5.984502, 10.374525, 8.26209], [5.984502, 10.374525, 10.687373], [3.930922, 9.2218, 11.949462], [1.936088, 5.763625, 7.0], [3.989668, 6.91635, 8.26209], [3.989668, 6.91635, 10.687373], [1.936088, 5.763625, 11.949462], [-0.058746, 2.30545, 7.0], [1.994834, 3.458175, 8.26209], [1.994834, 3.458175, 10.687373], [-0.058746, 2.30545, 11.949462], [3.754683, 16.13815, 7.0], [0.0, 0.0, 8.26209], [0.0, 0.0, 10.687373], [3.754683, 16.13815, 11.949462], [1.759849, 12.679975, 7.0], [3.813429, 13.8327, 8.26209], [3.813429, 13.8327, 10.687373], [1.759849, 12.679975, 11.949462], [-0.234985, 9.2218, 7.0], [1.818595, 10.374525, 8.26209], [1.818595, 10.374525, 10.687373], [-0.234985, 9.2218, 11.949462], [6.101995, 5.763625, 7.0], [-0.176239, 6.91635, 8.26209], [-0.176239, 6.91635, 10.687373], [6.101995, 5.763625, 11.949462], [5.925756, 12.679975, 7.0], [-0.352478, 13.8327, 8.26209], [-0.352478, 13.8327, 10.687373], [5.925756, 12.679975, 11.949462], [-0.997286, 14.317079, 17.398014], [1.389734, 13.531131, 18.910858], [0.781602, 15.103028, 17.809107], [-0.389153, 12.745182, 15.414462], [-0.389153, 12.745182, 18.499766], [0.781602, 15.103028, 20.894411], [2.560489, 15.888977, 17.398014], [4.947509, 15.103028, 18.910858], [4.339376, 16.674926, 17.809107], [3.168621, 14.317079, 15.414462], [3.168621, 14.317079, 18.499766], [4.339376, 16.674926, 20.894411], [0.218979, 11.173284, 17.398014], [2.605999, 10.387335, 18.910858], [1.997867, 11.959233, 17.809107], [0.827112, 9.601386, 15.414462], [0.827112, 9.601386, 18.499766], [1.997867, 11.959233, 20.894411], [3.776754, 12.745182, 17.398014], [6.163774, 11.959233, 18.910858], [5.555641, 13.531131, 17.809107], [4.384886, 11.173284, 15.414462], [4.384886, 11.173284, 18.499766], [5.555641, 13.531131, 20.894411], [1.435244, 8.029489, 17.398014], [3.822265, 7.24354, 18.910858], [3.214132, 8.815438, 17.809107], [2.043377, 6.457591, 15.414462], [2.043377, 6.457591, 18.499766], [3.214132, 8.815438, 20.894411], [4.993019, 9.601386, 17.398014], [-0.951775, 8.815438, 18.910858], [6.771906, 10.387335, 17.809107], [5.601151, 8.029489, 15.414462], [5.601151, 8.029489, 18.499766], [6.771906, 10.387335, 20.894411], [2.651509, 4.885693, 17.398014], [5.03853, 4.099744, 18.910858], [4.430397, 5.671642, 17.809107], [3.259642, 3.313795, 15.414462], [3.259642, 3.313795, 18.499766], [4.430397, 5.671642, 20.894411], [6.209284, 6.457591, 17.398014], [0.26449, 5.671642, 18.910858], [-0.343642, 7.24354, 17.809107], [6.817416, 4.885693, 15.414462], [6.817416, 4.885693, 18.499766], [-0.343642, 7.24354, 20.894411], [0.31, 0.17, 17.398014], [0.173469, 16.674926, 18.910858], [2.088888, 0.955949, 17.809107], [-1.605418, 15.888977, 15.414462], [-1.605418, 15.888977, 18.499766], [2.088888, 0.955949, 20.894411], [3.867774, 1.741898, 17.398014], [6.254795, 0.955949, 18.910858], [5.646662, 2.527847, 17.809107], [4.475907, 0.17, 15.414462], [4.475907, 0.17, 18.499766], [5.646662, 2.527847, 20.894411], [7.425549, 3.313795, 17.398014], [1.480755, 2.527847, 18.910858], [0.872623, 4.099744, 17.809107], [8.033681, 1.741898, 15.414462], [8.033681, 1.741898, 18.499766], [0.872623, 4.099744, 20.894411]]}, "relaxed": {"symbols": ["Te", "Ga", "Ga", "Te", "Te", "Ga", "Ga", "Te", "Te", "Ga", "Ga", "Te", "Te", "Ga", "Ga", "Te", "Te", "Ga", "Ga", "Te", "Te", "Ga", "Ga", "Te", "Te", "Ga", "Ga", "Te", "Te", "Ga", "Ga", "Te", "Te", "Ga", "Ga", "Te", "Te", "Ga", "Ga", "Te", "Ti", "Ti", "N", "Br", "N", "Br", "Ti", "Ti", "N", "Br", "N", "Br", "Ti", "Ti", "N", "Br", "N", "Br", "Ti", "Ti", "N", "Br", "N", "Br", "Ti", "Ti", "N", "Br", "N", "Br", "Ti", "Ti", "N", "Br", "N", "Br", "Ti", "Ti", "N", "Br", "N", "Br", "Ti", "Ti", "N", "Br", "N", "Br", "Ti", "Ti", "N", "Br", "N", "Br", "Ti", "Ti", "N", "Br", "N", "Br", "Ti", "Ti", "N", "Br", "N", "Br"], "cell": [[8.331814, 0.0, 0.0], [-2.523551, 17.290875, 0.0], [0.0, 0.0, 28.146004]], "positions": [[4.097757, 2.320648, 7.0], [6.164682, 3.438933, 8.258248], [6.164453, 3.439478, 10.689951], [4.10067, 2.318376, 11.947011], [-0.418624, 16.153257, 7.004155], [4.17771, -0.009456, 8.258381], [4.179316, -0.010158, 10.691477], [-0.412947, 16.154988, 11.944175], [3.922615, 9.237804, 7.000934], [5.993027, 10.360789, 8.257805], [5.991917, 10.361226, 10.694431], [3.919377, 9.235756, 11.954777], [1.926007, 5.777536, 7.00482], [3.992658, 6.90412, 8.257876], [3.993141, 6.905932, 10.691044], [1.925406, 5.772502, 11.934091], [-0.068706, 2.321047, 7.001256], [2.000499, 3.438087, 8.257891], [2.001645, 3.437788, 10.687578], [-0.066254, 2.326432, 11.937011], [3.747372, 16.153164, 7.003459], [0.011082, -0.009643, 8.258185], [0.011011, -0.010918, 10.692699], [3.749103, 16.155498, 11.952681], [1.753116, 12.695, 7.002249], [3.82599, 13.815566, 8.259218], [3.826562, 13.81488, 10.695134], [1.753749, 12.693038, 11.955667], [-0.243503, 9.237851, 7.001919], [1.828047, 10.360417, 8.258014], [1.828096, 10.361014, 10.694501], [-0.248012, 9.236153, 11.94497], [6.091673, 5.777847, 7.004737], [-0.172997, 6.903234, 8.257445], [-0.174201, 6.904032, 10.690449], [6.087896, 5.780817, 11.940483], [5.918721, 12.695295, 7.002461], [-0.339404, 13.814784, 8.25889], [-0.339206, 13.813669, 10.69439], [5.917701, 12.697042, 11.954537], [-0.997947, 14.317498, 17.638521], [1.389715, 13.531541, 19.165998], [0.781915, 15.10317, 18.063783], [-0.38926, 12.745571, 15.651654], [-0.388915, 12.745655, 18.737567], [0.781915, 15.102609, 21.145396], [2.560936, 15.888772, 17.636795], [4.947241, 15.102078, 19.166099], [4.338856, 16.67478, 18.064444], [3.168496, 14.315697, 15.652735], [3.168307, 14.317238, 18.73756], [4.339067, 16.674736, 21.144829], [0.220243, 11.173304, 17.638923], [2.605936, 10.387151, 19.16662], [1.998291, 11.959153, 18.064358], [0.833945, 9.604101, 15.660714], [0.826614, 9.602575, 18.74025], [1.998021, 11.958706, 21.145265], [3.776687, 12.744287, 17.637268], [6.164625, 11.958839, 19.165136], [5.555497, 13.530477, 18.064164], [4.384306, 11.174545, 15.651829], [4.385049, 11.172448, 18.737449], [5.556118, 13.531008, 21.1453], [1.435601, 8.028843, 17.642145], [3.822205, 7.243658, 19.166428], [3.214452, 8.815163, 18.065162], [2.043973, 6.464171, 15.665974], [2.04328, 6.457516, 18.741545], [3.214374, 8.815231, 21.145275], [4.992955, 9.601518, 17.637255], [-0.951972, 8.815559, 19.165694], [6.771849, 10.386954, 18.063498], [5.603168, 8.027741, 15.649763], [5.600866, 8.028669, 18.737582], [6.772567, 10.387265, 21.145227], [2.651277, 4.886239, 17.641192], [5.038437, 4.098682, 19.166006], [4.430678, 5.671177, 18.063263], [3.255271, 3.319974, 15.65588], [3.259926, 3.31321, 18.7387], [4.430196, 5.671165, 21.145268], [6.208169, 6.456638, 17.6385], [0.26369, 5.672096, 19.166696], [-0.343804, 7.243271, 18.064878], [6.822758, 4.878112, 15.657808], [6.817101, 4.886001, 18.739492], [-0.344099, 7.243958, 21.145164], [0.30987, 0.169994, 17.642419], [0.17409, 16.674383, 19.165369], [2.089085, 0.95578, 18.063995], [-1.612453, 15.887283, 15.659449], [-1.605023, 15.887629, 18.740333], [2.089738, 0.956208, 21.145392], [3.867922, 1.741301, 17.637983], [6.254884, 0.955769, 19.166311], [5.646055, 2.527566, 18.064198], [4.474838, 0.17014, 15.649527], [4.475955, 0.170059, 18.737371], [5.646291, 2.528045, 21.145838], [7.426343, 3.313527, 17.641854], [1.481588, 2.527927, 19.167406], [0.872569, 4.09997, 18.065083], [8.032811, 1.73561, 15.667264], [8.033996, 1.741758, 18.741966], [0.872845, 4.100037, 21.146004]]}}, "notes_on_the_results": {"warnings": ["Whatever its alignment is said to be, the junction has next to no gap, by HSE06's or r²SCAN's edges or at the k-points of the strained stack. Electrons can then cross between the sheets, which the stack's coarse k-mesh counts badly, so the dipole, the barriers and the type of alignment are unreliable."]}, "run_times": ["r²SCAN+rVV10 relaxation of a free sheet in VASP, on 8×8 k-points (4 atoms): 214 s on 16 vCPUs (AMD EPYC).", "r²SCAN and HSE06 bands of a free sheet in VASP, on 12×12 k-points (4 atoms): 243 s on 16 vCPUs (AMD EPYC).", "r²SCAN bands of a free sheet with spin–orbit coupling in VASP, on 24×24 k-points (4 atoms): 736 s on 16 vCPUs (AMD EPYC).", "r²SCAN+rVV10 relaxation of a free sheet in VASP, on 10×8 k-points (6 atoms): 735 s on 16 vCPUs (AMD EPYC).", "r²SCAN and HSE06 bands of a free sheet in VASP, on 14×12 k-points (6 atoms): 1,091 s on 16 vCPUs (Intel Xeon).", "r²SCAN bands of a free sheet with spin–orbit coupling in VASP, on 28×24 k-points (6 atoms): 1,035 s on 16 vCPUs (AMD EPYC).", "r²SCAN+rVV10 search for the stack's spacing in VASP, on 3×2 k-points (106 atoms): 2,762 s on 60 vCPUs (AMD EPYC).", "r²SCAN+rVV10 relaxation of the stack in VASP, on 3×2 k-points (106 atoms): 1,850 s on 60 vCPUs (AMD EPYC).", "r²SCAN+rVV10 energy and dipole of the stack in VASP, on 3×2 k-points (106 atoms): 889 s on 60 vCPUs (AMD EPYC).", "r²SCAN+rVV10 energy and dipole of the stack's lower sheet in VASP, on 3×2 k-points (40 atoms): 2,498 s on 60 vCPUs (Intel Xeon).", "r²SCAN+rVV10 energy and dipole of the stack's upper sheet in VASP, on 3×2 k-points (66 atoms): 1,310 s on 60 vCPUs (AMD EPYC)."]}